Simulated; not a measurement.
{"formula": "Mn4AuGaC2", "space_group": "P-6m2", "property": "optical response and colour of a metal", "method": {"name": "r²SCAN", "program": "dft", "known_error": "In our tests on 21 metals, its reflectance near 633 nm missed the measured one by 4 percentage points in the median, but by 19 to 28 in copper, TiN and AuAl₂, and in an earlier test by 38 in VN."}, "notes": ["The spectrum is that of independent particles, without local fields or spin–orbit coupling. The free electrons' damping isn't calculated, but taken as 0.1 eV. The transitions between bands are smeared by 0.1 eV, and their lifetimes, which would smooth peaks and dips, are left out.", "A reflectance is a flat surface's at normal incidence, and the colour is that of its mirror reflection in daylight. They and ε are means over polarisations. The film is free-standing and has that mean ε, and the sunlight is AM1.5G. The sphere is far smaller than the wavelength, and a value for a range is a mean over photon energy.", "These are the figures of the magnetic order that is given, and can change much with that order. The plasma energy and colour can be far off if the moments are false.", "The lowest plasmon is taken as the first energy at which ε₁ rises through zero with an ε₂ under 2, or under 5 if that zero is sharp. The strongest peak of energy loss can lie far higher. Over 8 eV ε₁ often grazes zero, so the plasmon can be many eV wide, and another zero could have counted. Its energy hasn't been tested against measurement.", "The remaining notes are on the crystal's structure and ground state.", "r²SCAN can give a metal moments that are too large, or that the real one lacks, and can choose the wrong order."], "structure": {"cell": {"a": 2.92, "c": 12.78}, "sites": [["Mn", "2g", 0, 0, 0.3395], ["Mn", "2h", "1/3", "2/3", 0.1736], ["Au", "1a", 0, 0, 0], ["Ga", "1d", "1/3", "2/3", 0.5], ["C", "2i", "2/3", "1/3", 0.2563]], "relaxed_in": "r²SCAN", "starting_structure": "a calculated one from the Open Quantum Materials Database"}, "values": {"unscreened_plasma_energy_of_free_electrons_eV": 1.59, "least_unscreened_plasma_energy_over_polarisations_eV": 1.52, "polarisation_of_plasmon_and_onset": "along c", "lowest_plasmon_eV": 12.91, "interband_onset_eV": null, "reflectance_percent": {"450 nm": 49, "550 nm": 55, "633 nm": 56, "650 nm": 56}, "permittivity_at_633_nm": {"ε1": 1.6, "ε2": 25}, "interband_ε2": {"0.5 eV": 48, "0.75 eV": 77, "1 eV": 45, "1.25 eV": 36, "1.5 eV": 30, "2 eV": 24, "3 eV": 14, "5 eV": 11}, "colour_CIELAB": {"L*": 78, "a*": -1, "b*": 5, "C*": 5}, "sunlight_absorbed_by_an_opaque_piece_percent": 42, "daylight_through_a_10_nm_film_percent": 21, "width_of_hyperbolic_range_eV": 0.0, "absorption_of_a_small_sphere_in_water_um2_per_um3": {"400 to 700 nm": 14, "700 to 1350 nm": 4.2}, "mean_interband_ε2_from_800_to_2500_nm": 49}, "ground_state": {"method": "r²SCAN", "program": "dft", "energy_above_hull_meV_per_atom": 72, "magnetic_order": "antiferromagnetic"}, "notes_on_the_results": {"notes": ["The free electrons' plasma energy is 1.59 eV (1.5 across c and 1.7 along c). The plasmon is given for light polarised along c, where the crystal conducts best. That polarisation's ε₁ first rises through zero at 0.14 eV, but with an ε₂ of 92 that is too damped to count as a plasmon. The lowest zero that is sharp, or has little loss, is the plasmon at 12.91 eV.", "Up to 8 eV, the mean ε₂ of the transitions between bands has a local peak of 78 at 0.7 eV. For light polarised along c, the ε₂ of the transitions between bands is already over 1 at 0.3 eV, the lowest energy that is looked at, so no onset is given. A clear window, in which it stays under 1 just above the plasmon, is looked for only where the plasmon lies under 5 eV.", "At 633 nm, by axis, ε is 3.0 + 29i across c and −1.1 + 15i along c. Depending on the polarisation, it reflects 58% across c and 50% along c, a contrast of 8 points.", "The absorption of a small sphere of it in water has no strong, clear peak between 0.5 and 5 eV, but rises to 47 μm² per μm³ by 5 eV. The sphere's plasmon needs ε₁ near −3.5 and a small ε₂.", "From 3.23 eV to 4.78 eV, ε₁ is negative for one polarisation and positive for another, and that is the widest of several such stretches. But to count as hyperbolic it has to be larger in size than ε₂ in both, and no such range is 0.05 eV wide. Within that stretch it comes nearest at 4.44 eV, where ε is −1.8 + 11i across c and 3.5 + 15i along c."]}, "run_times": {"this_property": ["r²SCAN single point with independent-particle optics (8 atoms, 1,156 k-points, 103 bands, k·p interpolation between the k-points, spin-polarised): 51 s on 16 vCPUs (AMD EPYC)."]}}